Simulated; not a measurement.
{"formula": "La4ScZn", "space_group": "P4/mmm", "property": "plasma frequency and Fermi velocity", "method": {"name": "r²SCAN", "program": "The DFT code and BoltzTraP2 26.3.1", "known_error": "In our tests on 28 metals, its plasma frequencies missed the measured ones by 13% in the median and were mostly too high, most of all in the magnets Fe and FeSn, at 1.7 and 2.6 times the measured."}, "notes": ["BoltzTraP2 interpolated the bands from 720 irreducible k-points. The sums over the Fermi surface are at 300 K, without spin–orbit coupling. The plasma frequency is Drude's, unscreened. All electrons are taken to have one mean free path λ, which isn't calculated. Correlations that make electrons heavier are left out.", "These are the figures of the magnetic order that is given, and can change much with that order.", "The remaining notes are on the crystal's structure and ground state.", "r²SCAN can give a metal moments that are too large, or that the real one lacks, and can choose the wrong order."], "structure": {"cell": {"a": 3.742, "c": 13.735}, "sites": [["La", "2g", 0, 0, 0.3658], ["La", "2h", 0.5, 0.5, 0.172], ["Sc", "1a", 0, 0, 0], ["Zn", "1d", 0.5, 0.5, 0.5]], "relaxed_in": "r²SCAN", "starting_structure": "a calculated one from the Alexandria database"}, "values": {"plasma_frequency_eV": 3.38, "rms_fermi_velocity_1e5_m_per_s": 3.71, "resistivity_times_mean_free_path_1e-16_ohm_m2": 17.0, "lowest_plasma_frequency_eV": 2.15, "highest_plasma_frequency_eV": 3.85, "resistivity_times_mean_free_path_along_best_axis_1e-16_ohm_m2": 13.2, "resistivity_times_mean_free_path_along_worst_axis_1e-16_ohm_m2": 39.8, "spin_polarisation_of_current_percent": -19}, "ground_state": {"method": "r²SCAN", "program": "dft", "energy_above_hull_meV_per_atom": 55, "magnetic_order": "ferrimagnetic"}, "notes_on_the_results": {"notes": ["The plasma frequency is 3.85 eV in the ab plane and 2.15 along c, with a root mean square of 3.38.", "The resistivity times λ is 13.2 × 10⁻¹⁶ Ω m² in the ab plane and 39.8 along c, with a harmonic mean of 17.0.", "The mean plasma frequency is 2.15 eV for the majority spin and 2.61 eV for the minority spin, which add in squares. In these sums the two spins have 0.51 and 0.51 states per eV and atom, with root-mean-square velocities of 3.34 and 4.06 × 10⁵ m/s. With one relaxation time, the current's spin polarisation is 19%, in favour of the minority spin."]}, "run_times": {"this_property": ["r²SCAN single point with band energies, 7 runs (6 atoms, 676 k-points, spin-polarised): from 21 s (bands at 128 k-points) to 38 s (bands at 320 k-points) on 16 vCPUs (AMD EPYC), summing to 3.6 min.", "BoltzTraP2, band interpolation and Boltzmann transport, 4 runs (6 atoms, 14 bands): from 4 s (56 irreducible k-points) to 8 s (720 irreducible k-points) on 4 vCPUs (Intel Xeon), summing to 21 s.", "Together these used 58 vCPU-minutes."]}}